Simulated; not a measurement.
{"formula": "Mn2Al3", "space_group": "P4_132", "property": "dilute substitutional solute", "of": {"solute": "Fe"}, "method": {"name": "r²SCAN supercell, relaxed in a fixed cell and corrected for its strain", "program": "dft", "known_error": "In pure non-magnetic metals, plain r²SCAN missed 22 measured heats of solution by 0.13 eV on average and up to 0.5, 32 changes of volume by 0.6 Å³ and up to 3.8, with transition metals' the worst, and 18 bindings with a vacancy by 0.07 eV and up to 0.2, and all three heats at saturation were 0.3 to 0.7 eV too high; no compound was checked; no magnet was checked in this functional."}, "notes": ["One atom of Fe took the place of one of Mn or Al in an antiferromagnetic supercell of 80 atoms that repeats every 11.3 Å, and the atoms were relaxed in the fixed cell. Each of six unlike sites was calculated.", "The remaining notes are on the crystal's structure and ground state.", "r²SCAN can give a metal moments that are too large, or that the real one lacks, and can choose the wrong order."], "caution": "The crystal's structure or ground state is in some doubt; see the notes after the results.", "structure": {"cell": {"a": 6.538}, "sites": [["Mn", "8c", 0.0638, 0.0638, 0.0638], ["Al", "12d", 0.125, 0.2011, 0.4511]], "relaxed_in": "r²SCAN", "starting_structure": "a calculated one from the Materials Project"}, "values": {"replaces": "Mn", "heat_of_solution_from_its_element_eV": -0.25, "chemical_potential_of_the_replaced_atom_for_that_heat_from_its_element_eV": -0.49, "heat_of_solution_at_saturation_eV": 0.18, "change_of_volume_Å3_per_solute_atom": -1.6, "solute_moment_μB": 2.0}, "ground_state": {"method": "r²SCAN", "program": "dft", "energy_above_hull_meV_per_atom": 92, "magnetic_order": "antiferromagnetic"}, "notes_on_the_results": {"notes": ["Its heat of solution on Mn is −0.25 eV, counted from ferromagnetic bcc Fe (space group Im-3m), so dissolving it gives off heat. By these energies the host lies above a mixture of other phases, and so can't grow in equilibrium. The conditions that those would set stand in for its growth, with a chemical potential, counted from the element at 0 K, of −0.49 eV for Mn. The heat would be −0.24 eV on Mn, −0.18 eV on Al, −0.01 eV on Al, −0.01 eV on Al and 0.07 eV on Al. At saturation the heat on Mn is 0.18 eV, with chemical potentials, counted from the elements at 0 K, of −0.43 eV for Fe and −0.49 eV for Mn, in equilibrium with solid Mn₃Al₅ from Alexandria, solid MnAl from the Materials Project and solid FeAl₂ (structure by analogy). That heat depends on how stable solid Mn₃Al₅ and solid FeAl₂ really are, for which only a predicted structure was used. The higher the heat at saturation, the less dissolves. The host lies 92 meV per atom above its competing phases of other formulas, and is taken as level with them for the chemical potentials, which is a convention: setting them by the host and some of those phases could move a heat by many times that much. r²SCAN puts the magnetic metal Fe too low in energy beside many of its compounds, so a heat that is counted from it may be some tenths of an eV too high, above all where the solute loses its moment.", "With the Fe on Mn, relaxing moves the nearest atoms: 3 Mn by 0.01 Å inwards on average; 9 Al by 0.01 Å inwards on average. The Fe ends 0.06 Å off the site, and as nearest neighbours has 3 Mn at 2.41 to 2.46 Å and 9 Al at 2.59 to 2.83 Å. By the cell's stress and the host's bulk modulus, each atom of Fe would shrink the crystal by 1.6 Å³, or 11% of a mean atom's volume. The Fe has a moment of 2.04 μB. A real solute's may fluctuate or be screened, which this calculation can't show, and its size and heat depend on it. The cell has a net moment of 0.53 μB, against the solute's.", "On Mn the Fe would change the volume by −1.6 Å³, has a moment of 2.10 μB, and has 3 Mn at 2.41 to 2.47 Å and 9 Al at 2.61 to 2.77 Å. On Al it would change the volume by −4.1 Å³, has a moment of 2.53 μB, and has 6 Mn at 2.58 to 2.84 Å and 6 Al at 2.61 to 2.73 Å. On Al it would change the volume by −4.6 Å³, has a moment of 2.37 μB, and has 6 Al at 2.62 to 2.72 Å and 6 Mn at 2.66 to 2.87 Å. On Al it would change the volume by −4.3 Å³, has a moment of 2.54 μB, and has 6 Al at 2.61 to 2.75 Å and 6 Mn at 2.65 to 2.84 Å.", "No site between the atoms was calculated. Each cell was relaxed again after the Fe had been pushed 0.3 Å off its place, so that no symmetry could hold it. That gained no more than 0.02 eV. A lower form may still have been missed. Zero-point motion and the entropy of vibrations are left out.", "The remaining notes are on the crystal's structure and ground state.", "In its magnetic order, a distortion strains the crystal by up to 0.9% and shifts atoms by up to 0.04 Å, which is averaged out in the structure that is given."]}, "run_times": {"this_property": ["Choice of a supercell: 1 s on 16 vCPUs (Intel Xeon).", "r²SCAN single point (40 atoms, 250 k-points, spin-polarised): 69 s on 16 vCPUs (AMD EPYC).", "r²SCAN single point, 20 runs (spin-polarised): from 49 s (40 atoms, 250 k-points) to 9.2 min (80 atoms, 5×5×5 k-mesh) on 16 vCPUs (AMD EPYC), summing to 65 min.", "r²SCAN relaxation in a fixed cell, 18 runs (80 atoms, 16 k-points, spin-polarised): from 90 s (4 steps) to 3.4 min (6 steps) on 16 vCPUs (AMD EPYC), summing to 43 min.", "Together these used 29 vCPU-hours.", "Its runs, timed or not, include those on the perfect crystal, but not any shared ones behind its elements' energies and its competing phases."]}}